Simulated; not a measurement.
{"formula": "PdSeI2", "space_group": "P-1", "property": "orbital make-up of the electronic states", "method": {"name": "r²SCAN+rVV10, with Löwdin's projections of the states", "program": "our DFT code", "known_error": "In our tests on 61 crystals, our DFT code and VASP agreed within 0.05 eV on a centre and 1 point on a share nine times in ten, but another choice of orbitals often changes a share by 10 to 60% of itself, and typically moves a centre by 0.1 eV, or by 0.3 for an early metal's d and 0.7 for a metal's p."}, "notes": ["Our DFT code projects the states on free atoms' orbitals, made orthogonal by Löwdin's method, and our own script averages over energy, so counts and shares are approximate.", "A shell's centre is the mean energy of the middle 80% of its filled states, over all its element's atoms, and its marks are the means around their 10% and 90% points. Its count includes its share of the bonds, so a formally empty shell has one too.", "Energies are from the valence-band top, and states are counted down to −12 eV, or −17 for Se 4p and I 5p. A shell may have gaps between its marks, so its centre is a mean and needn't be a level. Weight in a distant band can pull a mark far out, and the centre too.", "The shares of the highest filled and the lowest empty state are means over any states that are degenerate with them. Those within 0.3 eV can differ, since a flatter band nearby can outweigh that state.", "The rest of the states lies in shells that aren't named, such as most elements' outer s, or in no orbital, as between the atoms. Most metals' empty p shells aren't projected on, so their neighbours' counts and shares take in part of that weight.", "These states are calculated without spin–orbit coupling, which would split I 5p and Se 4p."], "caution": "The crystal's structure or ground state is in some doubt; see the notes after the results.", "values": {"filled_shells": {"Pd 4d": {"electrons_per_atom": 9.0, "centre_eV": -2.5, "lower_mark_eV": -4.7, "upper_mark_eV": -0.9}, "Se 4p": {"electrons_per_atom": 4.1, "centre_eV": -3.67, "lower_mark_eV": -5.7, "upper_mark_eV": -0.8}, "I 5p": {"electrons_per_atom": 5.1, "centre_eV": -2.33, "lower_mark_eV": -4.8, "upper_mark_eV": -0.6}}, "shares_within_0.3_eV_of_the_valence_band_top_percent": {"I 5p": 50, "Pd 4d": 29, "Se 4p": 17, "the rest": 4}, "shares_within_0.3_eV_of_the_conduction_band_bottom_percent": {"Se 4p": 35, "I 5p": 31, "Pd 4d": 26, "the rest": 8}, "shares_of_the_highest_filled_state_percent": {"I 5p": 49, "Pd 4d": 30, "Se 4p": 18, "the rest": 3}, "shares_of_the_lowest_empty_state_percent": {"Se 4p": 33, "I 5p": 30, "Pd 4d": 28, "the rest": 9}}, "structure": {"cell": {"a": 4.264, "b": 6.988, "c": 9.048, "alpha": 113.9, "beta": 93.18, "gamma": 99.44}, "sites": [["Pd", "2i", 0.2495, 0.2376, 0.4976], ["Se", "2i", 0.1498, 0.8515, 0.3468], ["I", "2i", 0.1858, 0.2235, 0.9258], ["I", "2i", 0.3724, 0.6571, 0.6971]], "relaxed_in": "r²SCAN+rVV10", "starting_structure": "a calculated one, made by putting other elements into a structure from the Materials Project or the Crystallography Open Database and relaxing it with the learned potential PET-OMat"}, "ground_state": {"method": "r²SCAN+rVV10", "program": "our DFT code", "energy_above_hull_meV_per_atom": 16, "magnetic_order": "none"}, "notes_on_the_results": {"notes": ["The remaining notes are on the crystal's structure and ground state.", "In our tests on compounds of Rh, Ir, Pd, Pt or Au with oxygen or a halogen, so narrow a gap in r²SCAN+rVV10 was typically 45 to 65% narrower than HSE06's, which may itself be too wide."]}, "run_times": {"this_property": ["Our DFT code, r²SCAN+rVV10 single point with density of states (8 atoms, 140 k-points, 819-point k-mesh for the density of states): 78 s on 16 vCPUs (Intel Xeon)."]}}